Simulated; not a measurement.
{"material": "amorphous SiO₂/largely crystalline HfO₂ with an oxide layer of 50% Dy and 50% Lu", "family": "dipole layers between amorphous silica and largely crystalline hafnia", "design": {"dopant": "Lu", "codopant": "Dy", "share": 50}, "added_cations_1e14_per_cm2": {"Dy": 3.63, "Lu": 3.63}, "method": "Learned potentials made this structure. NEP89 quenched the two films, and PET-MAD relaxed them, and then, with every mass set to 25 u, melted the middle of the stack at 5000 K, held it at 3200 K for 4.5 ps, cooled it to 1400 K in 9 ps and then to 100 K, and relaxed it. r²SCAN in our DFT code at 500 eV (PAW, Γ point, dipole correction) then relaxed it for up to 12 steps, towards 0.12 eV/Å. Atoms tagged 0 stayed where the potentials put them, and those tagged 2 moved as one body. The undoped stacks' and crystalline oxides' values were calculated beforehand in our DFT code, with the same PAW files. A threshold shift is the vacuum step of a blank, which is the same stack with a layer of HfO₂, less this stack's. The learned potential is poor for open 4f shells, so it melted Y in place of Dy, and only the DFT relaxation tells the two apart. There Dy is trivalent, with its 4f electrons held in the core, so their levels are left out of the gap.", "check_against_measurements": "This method missed its check: for six elements, differences between mean shifts were 0.32 V off, where 0.25 was allowed and predicting no change gives 0.44. That supports a large change's direction, and not its size. The other quantities are unchecked. Measured with Dy alone, in other stacks: about −0.25 V from a 1 nm cap, of which an unknown share reached the interface (Van Elshocht et al., Journal of Vacuum Science and Technology B 27, 209, 2009). No measured shift was compared for Lu.", "limits": "There is no silicon channel, gate metal or fixed charge, and the layer was put at the interface by hand. The potentials have no explicit long-range electrostatics. PET-MAD's energies favour large dipoles more than r²SCAN's do, so it probably exaggerates differences between layers. The slab's free faces can set its gap. The melt's height is fixed by an assumed volume for each oxide, which the added thickness mostly repeats.", "note": "This is one small glass. Its step scatters from glass to glass by 0.6 to 1.2 V, depending on the layer, so only the mean of many is a prediction. A state's shares are as our DFT code divides it among the atoms, and another division would give other shares.", "caution": "Some of these results are doubtful; see the notes after them.", "zero_of_the_shifts": "The blank only adds HfO₂ to HfO₂, which should shift nothing, yet its vacuum step lies 0.26 ± 0.05 V from that of the stack with no layer, for an unknown cause. So the zero of these shifts is unsure by about that much, and those from the blank were mostly more negative than the measured ones.", "threshold_shift_of_all_cells_V": {"mean": -0.386, "standard_error": 0.072, "cells": 128, "mean_from_the_stack_with_no_layer": -0.121}, "r2SCAN": {"vacuum_step_hafnia_less_silica_eV": -1.004, "slab_gap_eV": 3.547, "highest_filled_state_shares": {"O": 0.91, "Si": 0.0, "Hf": 0.01, "Lu": 0.06, "Dy": 0.01}, "lowest_empty_state_shares": {"O": 0.39, "Si": 0.0, "Hf": 0.61, "Lu": 0.0, "Dy": 0.0}, "threshold_shift_V": -0.589, "largest_force_left_eV_per_angstrom": 0.268, "dopants": {"Dy": {"effective_coordination_number": 5.08, "oxygen_bond_angstrom": 2.236, "share_of_its_oxygens_on_Si": 0.18, "share_of_its_oxygens_on_Hf": 0.76}, "Lu": {"effective_coordination_number": 5.57, "oxygen_bond_angstrom": 2.189, "share_of_its_oxygens_on_Si": 0.18, "share_of_its_oxygens_on_Hf": 0.76}}, "Si_O_Si_bridges": 46, "oxygens_on_one_Si": 4, "O_O_bonds": 0}, "structure_from_the_learned_potentials": {"cell_angstrom": [10.5, 10.5, 29.0], "elements": "O O O Si O O Si O O Si Si Si O O Si Si O Si O Si O Si Si Si O O Si O Si O O O Si Si O O Si O O Si O O Si O O O O O O O O O O Si O Si Si O O Si O O O O O O O O Si O O O O O O O Hf Hf Hf Hf Hf Hf O Hf O Hf O O O O Hf O Hf O O O Hf O O Hf O O O O O O Hf Hf O O O O Hf Hf O O O O O O O O O O Hf O O O O O Hf Hf Hf Hf O Hf O Hf O O O O O Hf O Lu O O Lu O Lu O Dy O O Lu O Dy O O Dy Dy O O", "tags": "10010000100000111011110111110010001010000100001011110011000110000111010121122221211111121222112222112211111121212121211121222121221122221212122111111111111111111111", "positions_angstrom": [[1.034, 10.426, 12.776], [1.394, 6.51, 7.377], [8.62, 4.161, 5.119], [0.343, 6.745, 11.089], [8.257, 10.079, 8.659], [5.277, 7.773, 5.591], [3.845, 8.242, 6.159], [9.301, 0.424, 6.558], [5.32, 8.189, 10.174], [4.896, 7.31, 8.87], [1.675, 0.043, 8.745], [8.517, 4.153, 8.247], [9.757, 8.275, 7.291], [2.667, 0.768, 7.708], [8.306, 10.218, 10.294], [6.882, 2.508, 11.076], [5.487, 2.481, 11.94], [6.628, 7.547, 6.445], [4.124, 6.083, 9.683], [2.368, 0.134, 11.878], [4.065, 1.953, 9.819], [6.423, 7.941, 11.345], [4.367, 3.67, 6.162], [4.481, 9.184, 13.477], [9.793, 10.16, 10.916], [9.652, 5.723, 11.594], [8.169, 5.269, 11.107], [0.286, 8.01, 12.105], [2.022, 5.938, 5.994], [6.277, 7.185, 8.012], [7.641, 8.895, 10.928], [3.202, 4.806, 6.028], [3.911, 0.792, 6.697], [8.727, 9.536, 7.208], [6.469, 2.773, 9.508], [3.847, 7.892, 7.763], [10.212, 9.525, 12.385], [3.892, 2.138, 5.739], [4.679, 3.568, 7.751], [0.535, 7.675, 8.097], [0.061, 2.708, 6.288], [7.749, 3.771, 11.633], [7.195, 4.681, 5.79], [7.486, 8.92, 6.377], [1.434, 8.998, 8.341], [0.747, 5.16, 5.277], [9.079, 9.557, 13.507], [3.81, 9.864, 5.916], [0.025, 7.155, 9.547], [7.582, 1.031, 10.993], [6.469, 3.553, 16.476], [2.986, 1.609, 12.205], [7.202, 4.192, 7.328], [10.064, 4.243, 5.939], [7.04, 6.417, 11.464], [3.402, 5.651, 11.134], [5.148, 2.332, 8.68], [7.341, 6.294, 5.728], [0.371, 0.977, 8.544], [3.964, 2.548, 11.322], [2.12, 0.029, 10.289], [2.702, 7.331, 5.405], [9.688, 4.899, 7.39], [8.979, 2.593, 8.364], [5.714, 4.137, 5.312], [1.823, 6.1, 11.123], [3.369, 4.02, 11.185], [8.262, 5.068, 9.517], [9.943, 1.676, 7.412], [4.095, 6.094, 12.513], [5.21, 1.019, 7.693], [5.005, 0.072, 14.15], [9.977, 0.849, 23.881], [3.006, 9.67, 20.227], [10.007, 1.831, 19.988], [1.227, 3.243, 21.865], [2.98, 4.66, 22.346], [1.227, 1.997, 23.453], [8.233, 7.242, 23.456], [9.973, 5.663, 18.353], [6.479, 4.661, 22.345], [8.314, 2.982, 19.695], [10.025, 2.812, 15.766], [8.318, 8.218, 19.806], [1.552, 9.425, 18.185], [3.026, 0.514, 18.306], [3.106, 6.57, 16.525], [8.239, 8.491, 21.873], [1.288, 6.834, 18.299], [1.229, 5.77, 22.066], [9.98, 9.906, 22.359], [1.231, 8.492, 21.872], [1.203, 2.994, 19.733], [10.021, 4.4, 20.145], [9.983, 8.538, 23.835], [2.979, 8.54, 23.829], [8.228, 1.995, 23.451], [2.977, 3.292, 23.821], [5.052, 6.853, 18.522], [6.432, 5.163, 17.759], [9.978, 3.291, 23.826], [4.728, 0.522, 22.062], [9.979, 7.06, 19.898], [6.794, 8.711, 15.605], [10.028, 9.59, 20.108], [6.499, 4.415, 20.015], [4.602, 8.377, 19.796], [3.082, 5.721, 18.508], [4.73, 5.774, 22.058], [3.006, 7.105, 20.045], [6.476, 3.291, 23.817], [2.98, 1.903, 19.841], [2.977, 9.908, 22.355], [8.094, 2.451, 16.022], [2.984, 6.097, 23.874], [7.921, 6.818, 18.32], [8.231, 0.518, 22.066], [1.287, 4.284, 18.051], [7.552, 1.936, 14.236], [8.487, 1.579, 18.013], [2.978, 0.852, 23.877], [5.869, 6.093, 16.052], [1.226, 0.52, 22.068], [4.726, 3.248, 21.862], [6.478, 9.909, 22.354], [6.578, 1.864, 19.918], [6.48, 6.098, 23.873], [6.462, 9.248, 20.179], [8.234, 3.242, 21.864], [8.231, 5.771, 22.062], [10.039, 0.26, 18.329], [4.8, 3.005, 19.703], [4.727, 1.998, 23.447], [4.732, 7.244, 23.452], [9.979, 6.096, 23.878], [9.98, 4.658, 22.35], [8.245, 9.47, 18.285], [1.23, 7.243, 23.457], [2.939, 4.42, 20.199], [6.481, 8.54, 23.826], [3.428, 3.628, 15.172], [4.73, 8.496, 21.87], [6.476, 0.851, 23.875], [1.287, 8.222, 19.812], [6.771, 0.774, 16.286], [6.539, 0.393, 18.356], [2.944, 0.991, 16.341], [4.556, 4.324, 18.156], [5.021, 8.011, 16.469], [10.118, 9.609, 16.573], [7.204, 10.36, 14.213], [1.142, 1.564, 18.101], [1.271, 8.02, 16.413], [4.774, 1.651, 18.083], [8.427, 4.274, 18.042], [8.518, 8.19, 16.541], [4.596, 9.513, 18.083], [1.555, 2.802, 16.2], [3.417, 9.478, 12.303], [5.859, 8.549, 12.764], [4.855, 1.908, 15.654], [4.143, 5.616, 14.655], [3.904, 8.164, 14.613], [10.028, 6.661, 16.502]]}, "structure_after_r2SCAN": {"cell_angstrom": [10.5, 10.5, 29.0], "elements": "O O O Si O O Si O O Si Si Si O O Si Si O Si O Si O Si Si Si O O Si O Si O O O Si Si O O Si O O Si O O Si O O O O O O O O O O Si O Si Si O O Si O O O O O O O O Si O O O O O O O Hf Hf Hf Hf Hf Hf O Hf O Hf O O O O Hf O Hf O O O Hf O O Hf O O O O O O Hf Hf O O O O Hf Hf O O O O O O O O O O Hf O O O O O Hf Hf Hf Hf O Hf O Hf O O O O O Hf O Lu O O Lu O Lu O Dy O O Lu O Dy O O Dy Dy O O", "tags": "10010000100000111011110111110010001010000100001011110011000110000111010121122221211111121222112222112211111121212121211121222121221122221212122111111111111111111111", "positions_angstrom": [[1.188, 10.356, 12.708], [1.394, 6.51, 7.377], [8.62, 4.161, 5.119], [0.418, 6.626, 10.98], [8.257, 10.079, 8.659], [5.277, 7.773, 5.591], [3.845, 8.242, 6.159], [9.301, 0.424, 6.558], [5.35, 8.18, 10.159], [4.896, 7.31, 8.87], [1.675, 0.043, 8.745], [8.517, 4.153, 8.247], [9.757, 8.275, 7.291], [2.667, 0.768, 7.708], [8.373, 10.139, 10.273], [6.994, 2.444, 11.08], [5.612, 2.441, 11.965], [6.628, 7.547, 6.445], [4.145, 6.048, 9.59], [2.483, 0.198, 11.812], [4.084, 2.003, 9.852], [6.444, 7.877, 11.312], [4.367, 3.67, 6.162], [4.678, 9.403, 13.274], [9.871, 10.03, 10.876], [9.661, 5.763, 11.589], [8.204, 5.263, 11.073], [0.669, 7.923, 11.916], [2.022, 5.938, 5.994], [6.277, 7.185, 8.012], [7.685, 8.843, 10.952], [3.202, 4.806, 6.028], [3.911, 0.792, 6.697], [8.727, 9.536, 7.208], [6.5, 2.706, 9.516], [3.847, 7.892, 7.763], [10.483, 9.363, 12.248], [3.892, 2.138, 5.739], [4.679, 3.568, 7.751], [0.535, 7.675, 8.097], [0.061, 2.708, 6.288], [7.806, 3.771, 11.566], [7.195, 4.681, 5.79], [7.486, 8.92, 6.377], [1.434, 8.998, 8.341], [0.747, 5.16, 5.277], [9.404, 9.145, 13.405], [3.81, 9.864, 5.916], [-0.014, 7.107, 9.501], [7.647, 0.94, 10.955], [7.198, 3.63, 15.525], [3.024, 1.677, 12.212], [7.202, 4.192, 7.328], [10.064, 4.243, 5.939], [7.027, 6.349, 11.462], [3.427, 5.67, 11.036], [5.148, 2.332, 8.68], [7.341, 6.294, 5.728], [0.371, 0.977, 8.544], [4.084, 2.565, 11.37], [2.144, 0.096, 10.256], [2.702, 7.331, 5.405], [9.688, 4.899, 7.39], [8.979, 2.593, 8.364], [5.714, 4.137, 5.312], [1.802, 5.81, 10.894], [3.658, 4.088, 11.323], [8.28, 5.109, 9.486], [9.943, 1.676, 7.412], [4.058, 6.401, 12.305], [5.21, 1.019, 7.693], [5.471, 0.252, 13.608], [10.781, 0.73, 23.053], [3.784, 9.558, 19.438], [10.763, 1.733, 19.21], [2.032, 3.124, 21.037], [3.784, 4.541, 21.518], [2.032, 1.878, 22.625], [9.038, 7.123, 22.628], [10.696, 5.634, 17.5], [7.284, 4.542, 21.518], [9.101, 2.879, 18.856], [10.728, 2.819, 14.869], [9.113, 8.136, 18.953], [2.346, 9.334, 17.397], [3.77, 0.439, 17.527], [3.931, 6.343, 15.726], [9.043, 8.372, 21.046], [2.068, 6.723, 17.468], [2.034, 5.651, 21.238], [10.785, 9.787, 21.531], [2.035, 8.373, 21.045], [1.954, 2.896, 18.921], [10.8, 4.311, 19.299], [10.788, 8.419, 23.008], [3.783, 8.421, 23.001], [9.033, 1.876, 22.623], [3.781, 3.174, 22.993], [5.858, 6.749, 17.748], [7.229, 5.143, 16.955], [10.782, 3.172, 22.998], [5.532, 0.403, 21.234], [10.77, 6.98, 19.068], [7.359, 8.89, 15.199], [10.821, 9.496, 19.294], [7.288, 4.314, 19.201], [5.377, 8.27, 19.008], [3.821, 5.566, 17.713], [5.535, 5.655, 21.23], [3.781, 6.995, 19.209], [7.281, 3.172, 22.989], [3.743, 1.816, 19.043], [3.781, 9.789, 21.527], [8.827, 2.478, 15.209], [3.788, 5.978, 23.046], [8.709, 6.687, 17.548], [9.035, 0.399, 21.239], [2.103, 4.184, 17.237], [8.295, 1.873, 13.406], [9.295, 1.507, 17.162], [3.783, 0.733, 23.049], [6.712, 6.131, 15.267], [2.031, 0.401, 21.24], [5.53, 3.129, 21.035], [7.283, 9.79, 21.527], [7.385, 1.755, 19.075], [7.285, 5.979, 23.046], [7.266, 9.146, 19.344], [9.039, 3.124, 21.037], [9.036, 5.652, 21.234], [10.81, 0.163, 17.514], [5.596, 2.907, 18.89], [5.532, 1.879, 22.619], [5.536, 7.125, 22.625], [10.784, 5.977, 23.051], [10.785, 4.539, 21.523], [9.078, 9.368, 17.415], [2.035, 7.124, 22.629], [3.747, 4.308, 19.384], [7.286, 8.421, 22.998], [4.068, 3.562, 14.455], [5.534, 8.377, 21.042], [7.281, 0.732, 23.047], [2.066, 8.112, 18.991], [7.472, 0.896, 15.517], [7.321, 0.24, 17.519], [3.649, 1.017, 15.629], [5.358, 4.216, 17.319], [5.675, 7.914, 15.816], [10.976, 9.581, 15.752], [7.603, 10.397, 13.623], [1.87, 1.492, 17.324], [2.111, 7.975, 15.616], [5.55, 1.546, 17.323], [9.187, 4.168, 17.169], [9.325, 8.24, 15.493], [5.342, 9.442, 17.346], [2.227, 2.743, 15.421], [3.628, 9.605, 12.076], [5.91, 8.416, 12.746], [5.522, 2.009, 15.078], [4.962, 5.395, 14.036], [4.027, 8.691, 14.551], [10.764, 6.635, 15.688]]}, "notes_on_the_results": {"known_limit": "Where our DFT code holds a lanthanide's 4f shell in the core, it uses pslibrary's PAW files with an added f projector. That projector was set by agreement with VASP, so a repeat in VASP isn't wholly independent. "}, "run_times": ["melt and quench of 2 cells with the learned potential PET-MAD, 64 runs (164 atoms): 3,044 to 5,144 s each on 4 vCPUs (AMD EPYC).", "r²SCAN relaxation in our DFT code, 128 runs (164 atoms): 127 to 1,263 s each on 16 vCPUs (AMD EPYC, Intel Xeon).", "HSE06 single point in our DFT code, 4 runs (164 atoms): 567 to 900 s each on 16 vCPUs (AMD EPYC)."]}